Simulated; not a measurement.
{"formula": "Tl2CaHgF6", "space_group": "P-1", "property": "electric field gradients and quadrupole couplings", "method": {"name": "r²SCAN", "program": "dft", "known_error": "These runs use's own PAW data, which differ from the ground state's."}, "notes": ["The gradients are for atoms at rest. Vzz is the tensor's principal value of largest size. A coupling is the size of eQVzz/h, for the isotope's tabulated quadrupole moment Q (Stone, IAEA, INDC(NDS)-0833, 2021). A site's number counts its element's sites in the structure's order.", "Spin–orbit coupling is left out, which can move the gradients at and beside Tl and Hg. In our tests it moved some heavy elements' by next to nothing, and Bi's in Bi₂Se₃ by over half.", "We haven't compared a gradient at Tl and Hg with measurement, so the known error doesn't cover it.", "The remaining notes are on the crystal's structure and ground state.", "Without spin–orbit coupling, the gap in r²SCAN of a halide of Tl or Pb is typically about 10% too narrow."], "values": {"sites": {"Tl": {"Vzz_1e21_V_per_m2": -3.3, "asymmetry": 0.6}, "Ca": {"Vzz_1e21_V_per_m2": -0.77, "asymmetry": 0.55, "isotope": "43Ca", "quadrupole_coupling_size_MHz": 0.76, "highest_NQR_line_MHz": 0.158}, "Hg": {"Vzz_1e21_V_per_m2": 7.1, "asymmetry": 0.79, "Vzz_axis": "at 83° to its shortest bond (to F)", "isotope": "201Hg", "quadrupole_coupling_size_MHz": 66.4, "highest_NQR_line_MHz": 36.5}, "F1": {"Vzz_1e21_V_per_m2": 5.14, "asymmetry": 0.15}, "F2": {"Vzz_1e21_V_per_m2": 6.5, "asymmetry": 0.05}, "F3": {"Vzz_1e21_V_per_m2": 4.72, "asymmetry": 0.11}}}, "structure": {"cell": {"a": 6.255, "b": 6.262, "c": 6.28, "alpha": 89.27, "beta": 60.55, "gamma": 60.12}, "sites": [["Tl", "2i", 0.4908, 0.2635, 0.7645], ["Ca", "1a", 0, 0, 0], ["Hg", "1g", 0, 0.5, 0.5], ["F", "2i", 0.0092, 0.2934, 0.1893], ["F", "2i", 0.0581, 0.1736, 0.6784], ["F", "2i", 0.4911, 0.7104, 0.8035]], "relaxed_in": "r²SCAN", "starting_structure": "a calculated one from the Alexandria database"}, "ground_state": {"method": "r²SCAN", "program": "dft", "energy_above_hull_meV_per_atom": 43, "magnetic_order": "none"}, "notes_on_the_results": {"notes": ["The remaining notes are on the crystal's structure and ground state.", "The crystal's relaxation began in space group P1 with 10 atoms in the primitive cell, and ended within 0.03 Å of the higher symmetry of space group P-1."]}, "run_times": {"this_property": ["r²SCAN single point with electric field gradients (10 atoms, 6×6×6 k-mesh): 75 s on 4 vCPUs (Intel Xeon)."]}}